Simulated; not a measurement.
{"what": "The passage of one Ti atom through monolayer 1H-MoSe₂ with a vacancy of one Mo and all its six Se neighbours.", "series": ["Metals through monolayer 1H-MoSe₂ with a vacancy of one Mo and all its six Se neighbours (the metal changes)", "Ti through openings in monolayer 1H-MoSe₂ (the opening changes)"], "method": "Plane-wave PAW DFT in our DFT code, with a smooth cutoff about 450 eV, Gaussian smearing of 0.01 eV, a dipole correction and a search for lower electronic states at each minimum and top. Structures, and every value that names no other method, are from r²SCAN+rVV10 on Γ alone, at its own lattice constant. The values of HSE06+rVV10, rev-vdW-DF2, RPBE are single points at those structures, and not their own minima or saddles. HSE06's rVV10 has our DFT code's own fitted damping. RPBE has no dispersion. Each value under energies includes the change that r²SCAN+rVV10 gave on a Γ-centred 3×3 k-mesh. The periodic cell is neutral, with one guest, and the sheet free-standing, with no substrate, metal film or field. Energies are static, with no zero-point or thermal terms, and with collinear spin and no spin–orbit coupling.", "search": "The learned potential PET-MAD-S 1.6 proposed the structures: it dropped the atom on up to ten spots of each face (or of one, where they're alike) and put it at 16 random places in the sheet, all within 3.9 Å of the defect's middle, and relaxed 9 ways through, of which 2 had their minima relaxed in DFT. The minima and tops given here were then relaxed in r²SCAN+rVV10, with every atom free and the cell fixed, the tops by a climbing elastic band. The atom was also dropped into the widest channel, and straight over the potential's best landing, in r²SCAN+rVV10 itself. The path is the lowest over all those hops, which may be joined through copies by symmetry. Hops that looked far lower than the highest weren't climbed. No path was tried on which the atom stays behind in place of one of the sheet's, so a lower route may exist. The landings and the path were chosen on the coarser k-mesh. In choosing the deepest minimum, one more within 0.15 eV of the lowest was also compared on the finer one.", "lab_check": "The barriers are unchecked, as we found no measured one for a metal's passage through a known opening. Against related measurements, mostly on supported sheets or bulk crystals, r²SCAN+rVV10 missed two of our marks. Taking a top under the free atom's energy plus 0.3 eV as passable, it gave 4 of 5 reported outcomes (3 of them inferred with DFT's help), but not the only one that was blocked, Au at bilayer silica. For K on graphene it gave a binding 46% (0.46 eV) stronger, and a height just over 7% lower, than those on graphite, against marks of 25% and 7%. It met our marks on 6 bond lengths in graphene's holes (1.2% off on average; 4 are EXAFS fits of N-doped carbon powders) and on adatoms' sites and magnetism (5 of 6 right, but not Co's site).", "known_errors": "The search can miss a lower path or minimum. A second one, with other random starts and twice the effort, moved 5 of 58 random cases' barriers by over 0.1 eV: one down by 0.4 eV (53%), and four up by 8 to 14%. Another learned potential led DFT to a barrier over 0.1 eV lower in 2 of 27 (by 4 to 5%), and to such a deeper minimum in 1 of 28 (by 7% of its binding). Cells about twice as large moved 10 barriers by 0.05 eV on average (1.5% of their mean, but 45% of the smallest), and their binding energies by up to 7%, though the cases that depend most on the k-mesh weren't among them. In 4 cases VASP, on the same structures, differed by up to 0.02 eV in the barrier (at most 8%) and up to 0.13 eV in the binding energy (29% of that one).", "definitions": "A minimum counts if the guest has pulled none of the sheet's atoms from its place and lies within 4.7 Å of the defect's axis, or else only where no other was found. A landing is the lowest such one that an atom dropped from that side relaxed into, which can lie within the sheet, or at which the proposed paths stopped at over 2.2 Å from the middle on that side, if the way from there has the same top. A barrier is the path's top over that landing, so it leaves out the energy to get away again afterwards. The binding energy is the free atom's and the empty sheet's, less that of the deepest minimum that counts, which needn't lie on the path. A height is over the sheet's middle plane, as that lies about the atom. The solid metal is hcp Ti.", "doubts": ["Some of these results are doubtful; see the notes after them."], "empty_sheet": {"cell": "Mo26Se48", "unstrained_lattice_constant_A": 3.304, "faces_are_alike": true, "widest_straight_channel_radius_to_the_nuclei_A": 3.23, "cell_moment_muB": {"r²SCAN+rVV10": 4.0, "HSE06+rVV10": 4.0, "rev-vdW-DF2": 0.01, "RPBE": 4.0}, "highest_filled_and_lowest_empty_level_from_the_upper_vacuum_eV": {"r²SCAN+rVV10": [-5.34, -5.01], "HSE06+rVV10": [-5.64, -4.82]}, "about": "This is the lowest form that was found from starts near the plain cut. One whose atoms have hopped to other sites could be lower.", "largest_move_as_the_opening_relaxed_A": 0.41}, "free_atom_moment_muB": {"r²SCAN+rVV10": 4.0, "HSE06+rVV10": 2.0, "rev-vdW-DF2": 3.47, "RPBE": 3.67}, "outcome": "A trap lies on the path, out of which the atom has to climb about 0.8 eV in r²SCAN+rVV10, more than the barrier from above. A negative barrier means that those single points put the top's structure under the landing's, so that they show no barrier at that structure. In r²SCAN+rVV10 the opening holds the atom 4.7 eV more tightly than the perfect sheet does, not counting the sheet's own gain, so getting away costs more than passing. In its deepest minimum the guest has opened a bond of the sheet, and pushed one Se 2.7 Å from its site. That minimum still counts, as each atom keeps at least half of its bonds.", "energies": {"barrier_from_above_eV": {"r²SCAN+rVV10": 0.35, "HSE06+rVV10": -0.03, "rev-vdW-DF2": 0.36, "RPBE": 0.55}, "top_over_the_free_atom_eV": {"r²SCAN+rVV10": -6.5, "HSE06+rVV10": -5.85, "rev-vdW-DF2": -6.94, "RPBE": -6.46}, "top_over_the_deepest_minimum_eV": {"r²SCAN+rVV10": 0.78, "HSE06+rVV10": 1.17, "rev-vdW-DF2": 0.8, "RPBE": 0.57}, "top_over_the_solid_metal_eV": {"r²SCAN+rVV10": -1.63}, "deepest_minimum_over_an_adatom_on_the_perfect_sheet_eV": {"HSE06+rVV10": -5.16, "rev-vdW-DF2": -5.57, "RPBE": -5.43}, "top_over_an_adatom_on_the_perfect_sheet_eV": {"r²SCAN+rVV10": -4.52, "HSE06+rVV10": -3.99, "rev-vdW-DF2": -4.77, "RPBE": -4.86}}, "landing_from_above": {"height_A": 0.71, "nearest_neighbours_A": {"Se": [2.56, 2.56, 2.56], "Mo": [3.02, 3.02, 3.02, 3.02, 3.02, 3.02]}, "guest_hirshfeld_moment_muB": 0.06, "guest_bader_charge_e": 1.44, "sheet_bonds_opened": ["Mo–Se from 2.65 to 3.92 Å", "Mo–Se from 2.65 to 3.93 Å", "Mo–Se from 2.65 to 3.92 Å"], "largest_move_of_a_sheet_atom_A": 1.21, "cell_moment_muB": {"r²SCAN+rVV10": 2.0, "HSE06+rVV10": 2.0, "rev-vdW-DF2": 2.0, "RPBE": 2.0}, "highest_filled_and_lowest_empty_level_from_the_upper_vacuum_eV": {"r²SCAN+rVV10": [-5.44, -5.23], "HSE06+rVV10": [-5.63, -5.25]}}, "deepest_minimum": {"height_A": -0.08, "nearest_neighbours_A": {"Se": [2.45, 2.56, 2.62], "Mo": [2.53, 2.69, 3.21, 3.23]}, "guest_hirshfeld_moment_muB": 0.0, "guest_bader_charge_e": 1.33, "sheet_bonds_opened": ["Mo–Se from 2.58 to 3.20 Å", "Mo–Se from 2.65 to 4.91 Å"], "sheet_bonds_made": ["Mo–Se from 4.78 to 2.82 Å"], "largest_move_of_a_sheet_atom_A": 2.65, "cell_moment_muB": {"r²SCAN+rVV10": 0.0, "HSE06+rVV10": 0.0, "rev-vdW-DF2": 0.0, "RPBE": 0.0}, "highest_filled_and_lowest_empty_level_from_the_upper_vacuum_eV": {"r²SCAN+rVV10": [-5.35, -4.78], "HSE06+rVV10": [-5.64, -4.92]}}, "top_of_the_path": {"height_A": 0.62, "nearest_neighbours_A": {"Se": [2.47, 2.51], "Mo": [2.74, 2.92, 3.06, 3.16]}, "guest_hirshfeld_moment_muB": 0.26, "guest_bader_charge_e": 1.33, "sheet_bonds_opened": ["Mo–Se from 2.65 to 3.42 Å", "Mo–Se from 2.65 to 4.18 Å"], "largest_move_of_a_sheet_atom_A": 1.55, "cell_moment_muB": {"r²SCAN+rVV10": 2.0, "HSE06+rVV10": 2.0, "rev-vdW-DF2": 2.0, "RPBE": 2.0}, "highest_filled_and_lowest_empty_level_from_the_upper_vacuum_eV": {"r²SCAN+rVV10": [-5.37, -5.21], "HSE06+rVV10": [-5.65, -5.13]}, "energy_of_bending_the_sheet_alone_eV": 1.09}, "path": {"about": "From above to below, in r²SCAN+rVV10, without the finer mesh. Energies count from the landing from above, and the images' include the smearing's entropy.", "steps": [{"minimum_eV": 0.0, "height_A": 0.71, "nearest_neighbours_A": {"Se": [2.56, 2.56, 2.56], "Mo": [3.02, 3.02, 3.02, 3.02, 3.02, 3.02]}}, {"hop": "climbed", "top_eV": 0.43, "images_height_A": [0.71, 0.7, 0.62, 0.09, -0.08], "images_eV": [0.0, 0.23, 0.43, -0.13, -0.33], "images_cell_moment_muB": [2.0, 2.0, 2.0, 2.0, 0.0]}, {"minimum_eV": -0.33, "height_A": -0.08, "nearest_neighbours_A": {"Se": [2.45, 2.56, 2.62], "Mo": [2.53, 2.69, 3.21, 3.23]}}, {"hop": "climbed", "top_eV": 0.23, "images_height_A": [-0.08, 0.03, -0.07, -0.09, -0.0], "images_eV": [-0.33, -0.16, 0.23, -0.16, -0.35], "images_cell_moment_muB": [0.0, 2.0, 2.0, 2.0, 0.0]}, {"minimum_eV": -0.35, "height_A": -0.0, "nearest_neighbours_A": {"Se": [2.52, 2.52, 2.76, 2.76], "Mo": [2.77, 2.79, 2.85, 3.32]}}, {"hop": "a copy of another by symmetry", "top_eV": 0.23, "images_height_A": [0.0, 0.09, 0.07, -0.03, 0.08], "images_eV": [-0.35, -0.16, 0.23, -0.16, -0.33], "images_cell_moment_muB": [0.0, 2.0, 2.0, 2.0, 0.0]}, {"minimum_eV": -0.33, "height_A": 0.08, "nearest_neighbours_A": {"Se": [2.45, 2.56, 2.62], "Mo": [2.53, 2.69, 3.21, 3.23]}}, {"hop": "a copy of another by symmetry", "top_eV": 0.43, "images_height_A": [0.08, -0.09, -0.62, -0.7, -0.71], "images_eV": [-0.33, -0.13, 0.43, 0.23, 0.0], "images_cell_moment_muB": [0.0, 2.0, 2.0, 2.0, 2.0]}, {"minimum_eV": 0.0, "height_A": -0.71, "nearest_neighbours_A": {"Se": [2.56, 2.56, 2.56], "Mo": [3.02, 3.02, 3.02, 3.02, 3.02, 3.02]}}], "crosses_this_far_from_the_axis_A": 0.7, "higher_paths_tops_eV": [0.7, 0.8]}, "structures": {"about": "Cartesian positions in Å, from r²SCAN+rVV10, of the guest and of 24 of the sheet's atoms about its way.", "cell": [[14.866, 8.583, 0.0], [-14.866, 8.583, 0.0], [0.0, 0.0, 17.0]], "empty": ["Mo 3.23 -0.29 0.00", "Se 4.89 -0.98 1.68", "Se 4.89 -0.98 -1.68", "Se -2.96 1.71 1.56", "Se -2.96 1.71 -1.56", "Mo -1.33 2.95 0.00", "Se -1.60 4.72 1.68", "Se -1.60 4.72 -1.68", "Mo 1.36 2.97 0.00", "Se 2.98 1.72 1.58", "Se 2.98 1.72 -1.58", "Se 1.60 4.74 1.69", "Se 1.60 4.74 -1.69", "Mo -1.89 -2.66 0.00", "Se 0.00 -3.44 1.58", "Se 0.00 -3.44 -1.58", "Mo 1.86 -2.65 0.00", "Se 3.29 -3.75 1.69", "Se 3.29 -3.75 -1.68", "Se -3.30 -3.76 1.69", "Se -3.30 -3.76 -1.69", "Se -4.89 -0.98 1.68", "Se -4.89 -0.98 -1.68", "Mo -3.22 -0.32 0.00"], "landing_from_above": ["Ti 0.00 0.00 0.80", "Mo 2.90 -0.26 -0.01", "Se 4.75 -0.87 1.61", "Se 4.78 -0.93 -1.64", "Se -1.98 1.15 1.94", "Se -2.95 1.71 -1.59", "Mo -1.22 2.64 -0.01", "Se -1.62 4.54 1.61", "Se -1.59 4.61 -1.64", "Mo 1.22 2.63 -0.01", "Se 1.98 1.14 1.94", "Se 2.95 1.71 -1.59", "Se 1.62 4.54 1.61", "Se 1.59 4.61 -1.64", "Mo -1.67 -2.38 -0.01", "Se 0.00 -2.29 1.93", "Se 0.00 -3.41 -1.59", "Mo 1.67 -2.38 -0.01", "Se 3.12 -3.68 1.61", "Se 3.20 -3.68 -1.64", "Se -3.13 -3.68 1.61", "Se -3.20 -3.68 -1.64", "Se -4.75 -0.87 1.61", "Se -4.78 -0.93 -1.64", "Mo -2.90 -0.26 -0.01"], "deepest_minimum": ["Ti -0.99 0.54 -0.20", "Mo 3.37 -0.43 0.13", "Se 5.01 -0.99 1.80", "Se 4.91 -1.00 -1.68", "Se -2.68 1.60 1.51", "Se -2.78 1.62 -1.69", "Mo -1.34 3.21 -0.09", "Se -1.59 4.86 1.71", "Se -1.58 4.93 -1.80", "Mo 1.06 3.02 0.01", "Se 1.09 -0.04 0.94", "Se 2.97 1.73 -1.18", "Se 1.56 4.70 1.69", "Se 1.55 4.71 -1.70", "Mo -1.90 -2.53 0.01", "Se -0.02 -3.45 1.65", "Se 0.02 -3.32 -1.51", "Mo 1.93 -2.60 0.14", "Se 3.36 -3.76 1.77", "Se 3.31 -3.69 -1.60", "Se -3.30 -3.69 1.69", "Se -3.27 -3.70 -1.67", "Se -4.93 -1.02 1.73", "Se -4.96 -1.03 -1.76", "Mo -3.34 -0.39 -0.04"], "top_of_the_path": ["Ti -0.46 0.22 0.68", "Mo 3.05 -0.52 0.11", "Se 4.85 -0.98 1.70", "Se 4.80 -0.98 -1.65", "Se -2.36 1.38 1.85", "Se -2.96 1.74 -1.58", "Mo -1.33 2.92 0.02", "Se -1.63 4.74 1.69", "Se -1.59 4.74 -1.69", "Mo 1.11 2.89 0.09", "Se 1.65 0.93 1.73", "Se 2.92 1.67 -1.30", "Se 1.58 4.68 1.71", "Se 1.55 4.65 -1.65", "Mo -1.71 -2.49 -0.03", "Se 0.02 -3.30 1.65", "Se 0.02 -3.39 -1.65", "Mo 1.87 -2.60 -0.01", "Se 3.30 -3.77 1.68", "Se 3.31 -3.76 -1.68", "Se -3.21 -3.67 1.60", "Se -3.22 -3.68 -1.68", "Se -4.82 -0.93 1.62", "Se -4.83 -0.95 -1.71", "Mo -3.07 -0.26 -0.02"]}, "notes_on_the_results": {"doubts": ["The finer k-mesh moved r²SCAN+rVV10's barrier from 0.43 to 0.35 eV, so it probably depends on the cell's size too. On that mesh the guest leaves a band partly filled, which at this coverage costs an energy that a lone atom wouldn't pay."]}, "run_times": ["relaxation with r²SCAN+rVV10 in our DFT code (3 atoms): 7 s on 8 vCPUs (AMD EPYC).", "starting structures, relaxed by the learned potential PET-MAD-S 1.6 (74 atoms): 54 s on 4 vCPUs (AMD EPYC).", "r²SCAN+rVV10 relaxations in our DFT code, with searches for lower electronic states, 27 runs (74 to 75 atoms): 1,106 to 2,507 s each on 16 vCPUs (AMD EPYC, Intel Xeon, Intel Xeon 6975P-C).", "a search for resting places and paths, by the learned potential PET-MAD-S 1.6 (75 atoms): 914 s on 8 vCPUs (AMD EPYC).", "r²SCAN+rVV10 climbing elastic band in our DFT code, with a search for lower electronic states at its top, 4 runs (75 atoms): 2,397 to 4,034 s each on 16 vCPUs (AMD EPYC).", "single points in our DFT code, with searches for lower electronic states, by r²SCAN+rVV10, rev-vdW-DF2, RPBE, 6 runs (1 to 75 atoms): 459 to 1,983 s each on 16 vCPUs (AMD EPYC, Intel Xeon).", "HSE06+rVV10 single point in our DFT code, started from r²SCAN+rVV10's, with searches for lower electronic states, 2 runs (75 atoms): 76 to 171 s each on one H200.", "HSE06+rVV10 single point in our DFT code, started from r²SCAN+rVV10's, with searches for lower electronic states, 3 runs (1 to 75 atoms): 15 to 257 s each on one H100.", "single points in our DFT code, with searches for lower electronic states, by r²SCAN+rVV10 (74 atoms): 566 s on 16 vCPUs (AMD EPYC).", "r²SCAN+rVV10 single points of the free atom in our DFT code, from 2 starts of its spin, with searches for lower electronic states (1 atoms): 104 s on 8 vCPUs (AMD EPYC).", "rev-vdW-DF2 single points of the free atom in our DFT code, from 2 starts of its spin, with searches for lower electronic states (1 atoms): 72 s on 8 vCPUs (AMD EPYC).", "RPBE single points of the free atom in our DFT code, from 2 starts of its spin, with searches for lower electronic states (1 atoms): 42 s on 8 vCPUs (AMD EPYC).", "HSE06+rVV10 single points of the free atom in our DFT code, from 2 starts of its spin, with searches for lower electronic states (1 atoms): 213 s on 8 vCPUs (AMD EPYC).", "r²SCAN+rVV10 relaxation of the solid metal in our DFT code (2 atoms): 10 s on 8 vCPUs (AMD EPYC)."]}